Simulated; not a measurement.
{"formula": "SrSiO3", "space_group": "C2/c", "property": "relaxed structure and formation energy", "method": {"name": "r²SCAN", "program": "dft", "known_error": "On oxides and halides in our tests, it missed measured formation enthalpies by 0.07 eV per atom and volumes by 1% on average. Its competing phases and elements may have used one too. Put on one zero, their energies agreed within 0.13 meV per atom in nine of ten, but about one magnetic run in fifty ended in another state."}, "notes": ["A learned potential took the relaxation's first steps, and DFT finished it. No distortion of lower symmetry was looked for, except any that an order of spins or orbitals brings, so the crystal may be unstable against one.", "The hull is built from a list of measured and predicted phases of these elements, in the same method. Most of those were relaxed by a learned potential and then loosely by DFT, which in a few left the potential's cell as it was.", "A label such as Sr1 counts that element's sites, in the structure's order.", "The formation energy is relative to fcc Sr (ferromagnetic in r²SCAN, unlike the real metal; the moments lower that metal by about 8 meV per Sr atom), diamond Si and O₂ molecules.", "The gap in r²SCAN is typically 20 to 30% too narrow, by our tests."], "values": {"formation_energy_eV_per_atom": -3.271, "energy_above_hull_meV_per_atom": 0, "cohesive_energy_eV_per_atom": 6.27, "band_gap_eV": 5.33, "gap_is_direct": false, "least_direct_gap_eV": 5.38, "density_g_per_cm3": 3.65, "volume_Å3_per_atom": 14.9, "magnetic_order": "none", "dimensions_of_bonding": 3, "is_polar": false, "nearest_neighbours_Å": {"Si–O": 1.59, "Sr–O": 2.45}, "neighbours": {"Sr1 and Sr2": "8 O at 2.45 to 2.74 Å", "Si1 and Si2": "4 O at 1.59 to 1.67 Å [SiO₄ tetrahedron, angles 105 to 125°]", "O1 and O3": "2 Si at 1.67 Å (135° apart) and 2 Sr at 2.68 to 2.70 Å", "O2, O4 and O5": "1 Si at 1.59 Å and 3 Sr at 2.45 to 2.74 Å"}, "shortest_distances_of_other_pairs_Å": {"Si–Si": 3.09, "Sr–Si": 3.32}, "lowest_mixture_of_other_formulas": [{"formula": "Sr2SiO4", "space_group": "P2_1/c", "share_of_atoms": 0.7, "formation_energy_eV_per_atom": -3.296, "structure_is_from": "the Materials Project"}, {"formula": "SiO2", "space_group": "P3_221", "share_of_atoms": 0.3, "formation_energy_eV_per_atom": -3.021, "structure_is_from": "the Materials Project"}], "energy_above_that_mixture_meV_per_atom": -57}, "measured": ["Measured at 293 K: a = 12.333 Å, b = 7.146 Å, c = 10.885 Å and β = 111.57° (Nishi, Acta Crystallographica C, 1997; COD 2006166). The relaxed volume is 0.2% larger. In the measured cell, the relaxed fractional coordinates put every atom within 0.02 Å of its measured place.", "The measured enthalpy of formation is −3.386 eV per atom, at room temperature, taken here to be of the form with space group C2/c (quoted by Friedrich et al., arXiv:1811.08952, 2018).", "The measured melting point is 1853 K, by the quenching method (Eskola, American Journal of Science, 1922).", "The measured heat capacity is 17.7 J/(K·mol of atoms), at 298 K (quoted by the CRC Handbook of Chemistry and Physics, 2000).", "The measured standard entropy is 19.34 J/(K·mol of atoms), at 298.15 K (quoted by the CRC Handbook of Chemistry and Physics, 2000).", "A measured enthalpy of formation is usually for about 298 K, and from the elements in their standard states. It includes zero-point motion and the heat that the compound and its elements take up from 0 K, which a calculated formation energy leaves out.", "Measured: density 3.65 g/cm³ (monoclinic).", "Measured: formation enthalpy -1633.9 kJ/mol, or -3.3868 eV/atom (298 K).", "Measured: formation enthalpy -1633.9 kJ/mol (298 K).", "Measured: volume 14.92 Å³/atom (293 K, diffraction).", "Measured: volume 14.87 Å³/atom (293 K, diffraction)."], "structure": {"cell": {"a": 12.346, "b": 7.152, "c": 10.892, "beta": 111.61}, "sites": [["Sr", "4c", 0.25, 0.25, 0], ["Sr", "8f", 0.0869, 0.2404, 0.4991], ["Si", "4e", 0, 0.8316, 0.25], ["Si", "8f", 0.1239, 0.4579, 0.2463], ["O", "4e", 0, 0.3686, 0.25], ["O", "8f", 0.0472, 0.0654, 0.8892], ["O", "8f", 0.1067, 0.3105, 0.7482], ["O", "8f", 0.127, 0.4079, 0.105], ["O", "8f", 0.2224, 0.4059, 0.3846]], "relaxed_in": "r²SCAN", "before_relaxation": {"source": "a measured one from the Crystallography Open Database", "space_group": "C2/c", "cell": {"a": 12.333, "b": 7.146, "c": 10.885, "beta": 111.57}, "sites": [["Sr", "4c", 0.25, 0.25, 0], ["Sr", "8f", 0.0873, 0.2396, 0.4992], ["Si", "4e", 0, 0.8319, 0.25], ["Si", "8f", 0.1241, 0.4574, 0.246], ["O", "4e", 0, 0.369, 0.25], ["O", "8f", 0.0468, 0.0658, 0.8888], ["O", "8f", 0.1072, 0.3097, 0.7495], ["O", "8f", 0.1272, 0.4067, 0.1045], ["O", "8f", 0.222, 0.4059, 0.3832]]}}, "notes_on_the_results": {"notes": ["Through its 8 O, each Sr shares edges with 6 Sr and 4 Si, and corners with 2 Sr and 2 Si. Through its 4 O, each Si shares edges with 4 Sr, and corners with 2 Sr and 2 Si (Si–O–Si 135°).", "Another structure of this formula, one from the Materials Project in space group P-1, lies 16 meV per atom above the crystal.", "The relaxed crystal is itself among the listed phases, one from the Materials Project, and the Materials Project or the COD lists a sample in its space group.", "No moments survive from a start with parallel spins.", "The band gap is indirect, from a point near k = (0.09, 0, 0.31) to Γ. At their nearest, the two edges' k-points lie 0.21 Å⁻¹ apart. The least direct gap lies at Γ. Here k is in the reciprocal axes of the conventional cell."]}, "run_times": {"relaxation_and_ground_state": ["r²SCAN single point, 2 runs (30 atoms): 17 s (24 k-points, spin-polarised) and 32 s (96 k-points) on 4 vCPUs (Intel Xeon).", "r²SCAN relaxation (30 atoms, 24 k-points, 5 steps): 20 s on 4 vCPUs (Intel Xeon 6975P-C).", "r²SCAN single point with band energies, 3 runs (30 atoms, 24 k-points): from 9 s (bands at 11 k-points) to 36 s (bands at 52 k-points) on 4 vCPUs, summing to 58 s.", "Together these used 8.5 vCPU-minutes."]}}